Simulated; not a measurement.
{"formula": "Ba4Am3O10", "space_group": "I4/mmm", "property": "band gap", "method": {"name": "HSE06, without phonons or spin–orbit coupling", "program": "our DFT code", "known_error": "We have no test on such magnets, and in our tests on four magnetic dioxides of actinides HSE06 missed the measured gap by 0.3 eV on average."}, "notes": ["The least direct gap is taken within one spin.", "With americium this gap may depend on the code: in our one test, of its diiodide, VASP's was 0.4 eV narrower than our DFT code's.", "HSE06 with spin–orbit coupling isn't set up here for magnets.", "Spin–orbit coupling, which is left out, splits a partly filled f shell, and may change this gap markedly.", "Coordinates of k are in the reciprocal axes of the conventional cell.", "The remaining notes are on the crystal's structure and ground state.", "Nearly all the compounds of Am from which the hull is built are copies of like elements' compounds, so a missing competing phase is likelier than usual.", "A partly filled 5f shell has several states in r²SCAN, and a calculation can end in one that is up to 0.1 eV per atom above the lowest, with another gap and another ranking of the magnetic orders. In our tests against measurement, r²SCAN bound trivalent americium too weakly, by about 0.8 eV for each Am atom, and tetravalent by 0.4. So it can make americium divalent where it really isn't.", "r²SCAN can give a metal moments that are too large, or that the real one lacks, and can choose the wrong order."], "caution": "Some of these results are doubtful; see the notes after them.", "structure": {"cell": {"a": 4.394, "c": 30.929}, "sites": [["Ba", "4e", 0, 0, 0.2956], ["Ba", "4e", 0, 0, 0.4295], ["Am", "2a", 0, 0, 0], ["Am", "4e", 0, 0, 0.1425], ["O", "4c", 0, 0.5, 0], ["O", "4e", 0, 0, 0.0725], ["O", "4e", 0, 0, 0.2133], ["O", "8g", 0, 0.5, 0.1416]], "relaxed_in": "r²SCAN", "starting_structure": "a guess, made by putting other elements into another crystal's structure, with its cell estimated from like compounds, by learned potentials and a fit to DFT's volumes"}, "values": {"band_gap_eV": 0.05, "gap_type": "indirect", "valence_top_at": "Γ", "conduction_bottom_at": "zone-boundary point k = (0.5, 0.5, 0)", "least_direct_gap_eV": 0.41, "least_direct_gap_at": "zone-boundary point k = (0.5, 0, 0.5)", "band_gap_with_spin_orbit_eV": null}, "ground_state": {"method": "r²SCAN", "program": "our DFT code", "energy_above_hull_meV_per_atom": 21, "band_gap_eV": 0.0, "band_gap_with_spin_orbit_eV": 0.0, "magnetic_order": "ferromagnetic", "kind_of_order_is_decided_in_this_method": false}, "notes_on_the_results": {"notes": ["Both edges belong to the majority spin.", "HSE06's state is the lower of two that were found with the d or f orbitals filled differently, by 19 meV per atom.", "The remaining notes are on the crystal's structure and ground state.", "The ground state's moments on americium are the spins alone, without the orbital moments that spin–orbit coupling brings. The real moments on americium, and their order, may be quite different, or they may vanish.", "The magnetic order is undecided, since the lowest states are too close to rank with confidence.", "r²SCAN puts the filled 5f levels of americium too high and the empty ones too low, which can close a gap, and then makes its magnetic order unreliable. Such salts are usually insulators, so the real crystal may well have a gap."]}, "run_times": {"this_property": ["Our DFT code, HSE06 single point with band energies, 3 runs (17 atoms, 49 k-points, bands at 7 k-points, spin-polarised): 12 to 18 min each on 16 vCPUs (Intel Xeon), summing to 45 min.", "Our DFT code, PBEsol+U single point, 4 runs (17 atoms, 25 k-points, spin-polarised): 14 to 24 s each on 4 vCPUs (Intel Xeon), summing to 76 s.", "Our DFT code, PBEsol+U search for the lowest filling of the orbitals (17 atoms, 25 k-points, spin-polarised, light settings): 5.1 min on 4 vCPUs (Intel Xeon).", "Together these used 13 vCPU-hours."]}}